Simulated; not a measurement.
{"step": "SiBr2Cl* → SiBrCl* + Br*", "face": "tetragonal MoSi₂(110)", "about": "Part of a network of reactions for the thermal atomic layer deposition of MoSi2 on itself. The slab was cut from the crystal at rev-vdW-DF2's lattice (a = 3.215, c = 7.867 Å), and is 6.8 Å thick, with its lowest 50% of atoms held and Mo and Si outermost. In rev-vdW-DF2 its surface energy is 8% above that of the lowest face that was tried, (112), at chemical potentials midway between those of the film's equilibria with its two neighbouring solids. In rev-vdW-DF2's tests of this slab with Cl, CO and an adatom, a finer k-mesh than the energies' moved an energy of adsorption by up to 0.005 eV (0.2%), a wider cell (where the site was the same) by 0.007 eV (0.3%), and more held layers by 0.04 eV (2.1%), where the percentages are of those energies' mean size. The film is taken to be this form of the crystal, though it may grow in another, or be amorphous.", "method": "Plane-wave PAW DFT in our DFT code. rev-vdW-DF2 made the structures and vibrations, from starts that learned potentials proposed, and r²SCAN+rVV10, optB88-vdW and RPBE are single points on those structures. optB88-vdW is close kin to rev-vdW-DF2, so their agreement shows little, and RPBE has no dispersion, so it binds large fragments too weakly. A star marks what is adsorbed. Each fragment is alone in its cell on a clean face, where a film that grows is crowded and rough. Energies are electronic, with no zero-point energy unless they say so. The slab is Mo28Si56, with its lowest 42 atoms held, in a cell of 1.25 nm² by 25 Å, with a dipole correction. Its k-mesh is 2×2 shifted for structures and 3×3 for energies, which are extrapolated from a Gaussian smearing of 0.2 eV. Each energy had a search for lower electronic states. rev-vdW-DF2's also tested for a magnet, and the other methods have spin only where it found one. Wavenumbers are with the slab held still, so by the reduced mass the stretch of a bond to one of its atoms is too low, by up to about half where that atom is much the lighter. Reactants and products are each at their lowest found, and apart, from runs that aren't among those timed here. Atoms count as bonded within 1.22 times the sum of their covalent radii plus 0.1 Å, and hollows of different stacking aren't told apart.", "search": "The learned potential PET-MAD began 18 scans and 40 guesses with the bonds half made, and refined the lowest, which it also tried at 24 other places. Another learned potential climbed from 32 copies of the lowest tops. DFT tried 4 of the lowest paths, and a lower one may exist. Moves between sites and conformers are taken to be faster than the step. One calculator jumped between all these structures, which is the likely cause of any warning on its trajectory's energy.", "known_errors": ["Against 15 barriers of small molecules on Ru, Rh, Ir and NiAl, derived from measurements (three are those of functionals that match molecular beams, one of them RPBE), the mean absolute error was 0.41 eV (46% of the mean size) in rev-vdW-DF2, 0.50 (55%) in r²SCAN+rVV10, 0.35 (39%) in optB88-vdW and 0.16 (18%) in RPBE. On average rev-vdW-DF2 put the 7 from the gas 0.56 eV (77%) too low, the 5 splittings on the surface 0.29 eV (31%) too low and the 3 recombinations 0.28 eV (22%) too high. In rev-vdW-DF2, 29 differences between them of over 0.2 eV (0.87 on average) were 58% off, and 86% had the right sign. So rev-vdW-DF2 missed our pass mark (0.2 eV and 25%, with differences under 50% off and 85% right in sign). RPBE met it. Trends between faces are barely tested. No measured case had a halogen, a precursor or a large ligand, or was on Mo or a silicide.", "A random 162 steps were searched again on PET-MAD alone, about three times as hard and from another seed. In rev-vdW-DF2 its top was over 0.1 eV lower (about 14% of a typical barrier) in 24, and that much higher in 11. Only 10 of the lower ones were converged saddles that lead to the products, and those were at most 0.5 eV lower.", "As a test of the program alone, VASP made r²SCAN+rVV10 single points on the same structures for 1099 steps of smaller fragments without spin. Its barriers differed from our DFT code's by a mean 0.004 eV (0.6% of their mean size), and by at most 0.03."], "outcome": "The top is a saddle that was converged on DFT's forces, with a negative curvature along its mode. DFT relaxations from its two sides gave the structures before and after it. Those could stop at 0.05 eV/Å, so either may be a shelf and no true minimum.", "top_above_the_reactants_eV": {"rev-vdW-DF2": 0.25, "r²SCAN+rVV10": 0.18, "optB88-vdW": 0.19, "RPBE": 0.08, "range": "0.17 eV, 97% of their mean size (0.07 eV without RPBE)"}, "reaction_energy_eV": {"rev-vdW-DF2": -0.04, "r²SCAN+rVV10": -0.23, "optB88-vdW": -0.06, "RPBE": -0.18, "range": "0.19 eV, 149% of their mean size (0.19 eV without RPBE)", "signs": "agree"}, "rates": {"about": "By transition-state theory, at kT/h over the highest in free energy of the top and the two sides, with no tunnelling, diffusion or count of equivalent paths. Where two fragments meet, a constant is per site, and is to be multiplied by both coverages. The adsorbate's atoms vibrate harmonically on a rigid slab, with imaginary modes and those under 50 cm⁻¹ raised to that, which understates the entropy of what is loosely bound.", "°C": [200, 300, 400], "forward": {"rev-vdW-DF2_zero_point_change_to_the_top_eV": 0.0, "rev-vdW-DF2_prefactor_over_the_top_at_300_°C_per_s": "4.0e+12", "log10_rate_constant_per_s": {"rev-vdW-DF2": [10.0, 10.4, 10.8], "r²SCAN+rVV10": [10.6, 11.0, 11.2], "optB88-vdW": [10.6, 10.9, 11.2], "RPBE": [11.7, 11.9, 12.0], "range": [1.7, 1.5, 1.2], "range_without_RPBE": [0.6, 0.6, 0.4]}}, "backward": {"rev-vdW-DF2_zero_point_change_to_the_top_eV": -0.01, "rev-vdW-DF2_prefactor_over_the_top_at_300_°C_per_s": "2.0e+12", "log10_rate_constant_per_s": {"rev-vdW-DF2": [9.3, 9.9, 10.2], "r²SCAN+rVV10": [7.9, 8.7, 9.3], "optB88-vdW": [9.7, 10.2, 10.5], "RPBE": [9.6, 10.1, 10.4], "range": [1.8, 1.5, 1.2], "range_without_RPBE": [1.8, 1.5, 1.2]}}}, "in_rev-vdW-DF2": {"apart": {"SiBr2Cl*": "Si to 1 Mo and 1 Si; Br to 1 Mo (×2)", "Br*": "Br to 1 Mo", "SiBrCl*": "Si to 2 Mo and 2 Si; Br to 1 Mo"}, "along_the_path": {"before": {"eV_against_the_top_on_the_structures_mesh": -0.01, "parting_Si2–Br3_Å": 2.7, "bonded": "Si to 1 Mo; Br to 1 Mo"}, "top": {"eV_against_the_top_on_the_structures_mesh": 0.0, "parting_Si2–Br3_Å": 3.06, "bonded": "Si to 1 Mo; Br to 1 Mo"}, "after": {"eV_against_the_top_on_the_structures_mesh": -0.05, "parting_Si2–Br3_Å": 3.94, "bonded": "Si to 1 Mo; Br to 1 Mo"}}, "at_the_top": {"bonds_to_the_slab_Å": {"Si2–Mo(s)": [2.42], "Br3–Mo(s)": [2.65]}, "own_bonds_Å": {"Cl1–Si2": 2.08, "Si2–Br4": 2.27}, "bader_charge_e": -0.58, "bader_charges_e": {"Cl1": -0.73, "Si2": 1.29, "Br3": -0.5, "Br4": -0.64}, "work_function_eV": {"clean": 4.45, "with_it": 5.07}, "d_band_centre_of_the_bonded_atoms_when_clean_eV": -0.11, "largest_move_of_a_slab_atom_Å": 0.12, "wavenumbers_cm-1": "42i 18 29 41 65 92 117 125 162 195 409 503", "structure_Å": "Cl1 0.00 0.00 3.61; Si2 1.58 -0.20 2.26; Br3 2.08 2.82 2.49; Br4 3.38 -0.56 3.58; Mo(s) 1.42 -0.78 -0.08; Mo(s) 2.26 3.57 -0.04"}}, "run_times": ["a search for a fragment's poses with the learned potential PET-MAD (88 atoms): 339 s on 16 vCPUs (AMD EPYC).", "a search for a step's saddles with the learned potential PET-MAD (88 atoms): 384 s on 16 vCPUs (AMD EPYC).", "rev-vdW-DF2 search for a saddle and its ends in our DFT code, with the learned potential PET-MAD choosing the steps, 2 runs (88 atoms): 284 to 2,339 s each on 16 vCPUs (AMD EPYC, Intel Xeon).", "rev-vdW-DF2 relaxation of a slab in our DFT code (84 atoms): 23 s on 16 vCPUs (AMD EPYC).", "rev-vdW-DF2 single point on a slab in our DFT code, with a search for lower electronic states, 3 runs (84 to 88 atoms): 23 to 334 s each on 16 vCPUs (AMD EPYC, Intel Xeon).", "r²SCAN+rVV10 single point on a slab in our DFT code, with a search for lower electronic states, 2 runs (84 to 88 atoms): 89 to 248 s each on 16 vCPUs (AMD EPYC, Intel Xeon).", "optB88-vdW single point on a slab in our DFT code, with a search for lower electronic states, 2 runs (84 to 88 atoms): 34 to 44 s each on 16 vCPUs (AMD EPYC).", "RPBE single point on a slab in our DFT code, with a search for lower electronic states, 2 runs (84 to 88 atoms): 37 to 121 s each on 16 vCPUs (AMD EPYC, Intel Xeon).", "searches for saddles and their ends with a learned potential, and not DFT (88 atoms): 35 s on one shared H100.", "rev-vdW-DF2 force constants of an adsorbate by finite differences in our DFT code (88 atoms): 622 s on 16 vCPUs (Intel Xeon)."]}